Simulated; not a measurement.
{"material": "amorphous SiO₂/largely crystalline HfO₂ with an oxide layer of Lu", "family": "dipole layers between amorphous silica and largely crystalline hafnia", "design": {"dopant": "Lu", "codopant": null, "share": 50}, "added_cations_1e14_per_cm2": {"Lu": 7.26}, "method": "Learned potentials made this structure. NEP89 quenched the two films, and PET-MAD relaxed them, and then, with every mass set to 25 u, melted the middle of the stack at 5000 K, held it at 3200 K for 4.5 ps, cooled it to 1400 K in 9 ps and then to 100 K, and relaxed it. r²SCAN at 500 eV (PAW, Γ point, dipole correction) then relaxed it for up to 12 steps, towards 0.12 eV/Å. Atoms tagged 0 stayed where the potentials put them, and those tagged 2 moved as one body. The undoped stacks' and crystalline oxides' values were calculated beforehand in the DFT code, with the same PAW files. A threshold shift is the vacuum step of a blank, which is the same stack with a layer of HfO₂, less this stack's.", "check_against_measurements": "This method missed its check: for six elements, differences between mean shifts were 0.32 V off, where 0.25 was allowed and predicting no change gives 0.44. That supports a large change's direction, and not its size. The other quantities are unchecked. No measured shift was compared for Lu.", "limits": "There is no silicon channel, gate metal or fixed charge, and the layer was put at the interface by hand. The potentials have no explicit long-range electrostatics. PET-MAD's energies favour large dipoles more than r²SCAN's do, so it probably exaggerates differences between layers. The slab's free faces can set its gap. The melt's height is fixed by an assumed volume for each oxide, which the added thickness mostly repeats.", "note": "This is one small glass. Its step scatters from glass to glass by 0.6 to 1.2 V, depending on the layer, so only the mean of many is a prediction. A state's shares are as the DFT code divides it among the atoms, and another division would give other shares.", "zero_of_the_shifts": "The blank only adds HfO₂ to HfO₂, which should shift nothing, yet its vacuum step lies 0.26 ± 0.05 V from that of the stack with no layer, for an unknown cause. So the zero of these shifts is unsure by about that much, and those from the blank were mostly more negative than the measured ones. This layer's mean shift is negative from the blank and positive from the stack with no layer, so the calculation doesn't show which way it moves a threshold.", "threshold_shift_of_all_cells_V": {"mean": -0.252, "standard_error": 0.076, "cells": 128, "mean_from_the_stack_with_no_layer": 0.013}, "r2SCAN": {"vacuum_step_hafnia_less_silica_eV": -2.124, "slab_gap_eV": 3.237, "highest_filled_state_shares": {"Si": 0.03, "O": 0.9, "Hf": 0.0, "Lu": 0.08}, "lowest_empty_state_shares": {"Si": 0.0, "O": 0.4, "Hf": 0.6, "Lu": 0.0}, "threshold_shift_V": 0.858, "largest_force_left_eV_per_angstrom": 0.071, "dopants": {"Lu": {"effective_coordination_number": 4.9, "oxygen_bond_angstrom": 2.181, "share_of_its_oxygens_on_Si": 0.64, "share_of_its_oxygens_on_Hf": 0.44}}, "Si_O_Si_bridges": 37, "oxygens_on_one_Si": 22, "O_O_bonds": 0}, "structure_from_the_learned_potentials": {"cell_angstrom": [10.5, 10.5, 29.0], "elements": "Si O Si O O O O O O Si O O Si O O O Si O O O Si O O O Si O O O O O Si O Si Si Si Si Si Si O O O O O Si Si O O O Si O O Si O Si Si O O Si O Si O O O O Si O O O O O Si O O O O Hf O O O O Hf O O Hf O Hf Hf O O O O O Hf O Hf O Hf O Hf Hf Hf O Hf O Hf O Hf O Hf O O Hf O O Hf O Hf O O O O O O Hf Hf Hf Hf O O O O Hf O O O O O O O O O Hf O O O Lu O O O O O Lu O O Lu O Lu Lu O Lu Lu O Lu O", "tags": "11010110011110111000000011111010111100011100100100101001100110111001000112222112122212121111211211121212221122211211221112111221122222221111221211111111111111111111", "positions_angstrom": [[0.172, 8.174, 14.688], [6.159, 4.65, 11.366], [9.562, 9.841, 6.46], [2.808, 1.503, 11.739], [8.583, 8.67, 5.852], [4.952, 4.8, 14.265], [2.226, 4.437, 14.003], [3.155, 3.699, 8.015], [9.185, 4.072, 5.755], [4.717, 4.409, 10.67], [0.335, 2.198, 11.892], [2.703, 0.221, 14.124], [7.936, 8.158, 9.679], [2.905, 9.26, 7.748], [2.278, 8.263, 10.136], [6.981, 2.574, 12.982], [2.689, 9.618, 9.393], [1.441, 1.63, 7.451], [7.373, 2.01, 5.935], [2.531, 6.176, 7.465], [7.741, 3.559, 6.386], [5.068, 5.57, 7.745], [2.299, 7.861, 5.524], [6.284, 1.317, 8.206], [1.445, 1.597, 10.871], [1.491, 2.823, 9.758], [7.098, 6.69, 15.811], [7.896, 6.674, 10.489], [5.2, 3.305, 9.51], [8.574, 0.166, 7.477], [3.596, 0.991, 13.063], [7.752, 3.458, 8.042], [5.831, 9.57, 15.776], [6.64, 2.728, 8.994], [8.782, 3.345, 15.756], [7.251, 3.482, 11.746], [7.122, 0.737, 6.95], [2.515, 6.272, 5.848], [0.587, 4.054, 7.471], [7.906, 6.78, 13.177], [5.87, 1.603, 18.25], [3.81, 5.493, 9.878], [2.121, 0.061, 5.547], [1.067, 1.28, 5.882], [8.606, 6.128, 11.831], [4.037, 5.784, 5.371], [10.129, 0.573, 5.548], [6.968, 9.165, 10.454], [3.575, 5.255, 8.299], [0.416, 9.106, 6.972], [9.481, 8.559, 9.799], [7.108, 8.424, 6.551], [10.238, 6.192, 11.864], [5.492, 5.781, 6.184], [1.964, 9.177, 6.422], [4.063, 10.332, 9.75], [1.414, 0.16, 10.033], [1.657, 3.068, 8.187], [7.347, 8.009, 8.11], [3.733, 4.022, 13.528], [6.43, 8.759, 14.452], [6.373, 9.893, 6.392], [0.759, 6.782, 15.266], [3.728, 4.105, 11.903], [7.588, 7.605, 14.549], [0.985, 2.749, 5.173], [1.237, 5.369, 5.299], [7.33, 2.404, 10.446], [6.233, 7.219, 5.918], [6.572, 4.59, 5.858], [0.334, 4.105, 5.87], [8.568, 4.439, 11.934], [7.474, 9.472, 19.665], [2.333, 8.124, 22.007], [0.57, 3.191, 23.822], [4.082, 7.01, 22.293], [5.827, 5.604, 21.808], [0.713, 1.428, 19.93], [3.892, 6.234, 16.466], [7.586, 0.384, 23.759], [5.828, 0.185, 19.738], [4.078, 3.195, 23.82], [0.576, 0.382, 23.764], [4.076, 1.76, 22.295], [6.05, 4.252, 18.082], [0.582, 7.008, 22.3], [9.332, 5.426, 19.747], [7.574, 3.194, 23.818], [7.763, 4.153, 19.85], [7.112, 9.576, 16.812], [2.131, 3.888, 17.804], [4.485, 8.913, 16.486], [9.324, 4.343, 23.395], [9.516, 9.228, 18.056], [5.805, 5.518, 19.69], [2.32, 0.347, 21.81], [9.286, 10.473, 19.74], [4.515, 3.365, 16.348], [7.593, 2.721, 18.508], [2.324, 4.342, 23.395], [2.454, 0.042, 19.662], [5.826, 2.875, 22.0], [0.552, 7.987, 18.568], [4.074, 5.634, 23.761], [0.572, 1.757, 22.293], [4.088, 8.443, 23.822], [5.643, 5.244, 16.191], [0.588, 6.707, 20.21], [5.827, 4.344, 23.389], [7.581, 8.443, 23.82], [5.832, 8.127, 21.998], [3.873, 7.738, 18.014], [0.415, 4.16, 19.643], [9.325, 5.603, 21.814], [2.22, 5.22, 19.65], [4.019, 2.442, 13.823], [9.335, 9.596, 23.391], [9.335, 8.125, 22.006], [4.011, 4.195, 19.671], [9.144, 1.307, 18.256], [7.586, 1.502, 20.198], [0.586, 8.44, 23.827], [9.891, 3.881, 14.744], [4.134, 2.808, 18.18], [0.606, 2.477, 18.146], [7.577, 1.759, 22.289], [5.835, 9.592, 23.39], [5.768, 6.852, 18.143], [4.066, 1.404, 20.194], [5.829, 0.351, 21.808], [7.573, 5.636, 23.767], [7.582, 7.01, 22.294], [4.078, 0.384, 23.763], [2.323, 2.871, 22.01], [9.33, 0.35, 21.803], [2.318, 5.599, 21.812], [0.609, 9.405, 20.023], [9.28, 3.598, 17.361], [3.988, 6.698, 20.032], [4.316, 9.412, 19.382], [0.576, 5.632, 23.772], [2.333, 9.593, 23.395], [2.672, 1.316, 18.043], [9.324, 2.878, 22.002], [5.346, 0.548, 15.484], [2.341, 0.028, 16.112], [8.996, 8.351, 15.01], [2.051, 6.564, 18.116], [7.554, 6.694, 20.127], [9.472, 6.635, 18.165], [0.62, 9.331, 15.765], [5.758, 0.232, 10.718], [8.283, 1.782, 15.611], [0.599, 1.354, 16.512], [9.306, 0.015, 16.289], [4.992, 0.373, 12.602], [2.03, 5.341, 16.019], [0.232, 4.058, 12.852], [7.276, 3.997, 15.709], [6.032, 2.352, 14.815], [0.503, 8.184, 11.139], [0.426, 8.594, 13.185], [7.681, 7.907, 18.064], [2.208, 9.137, 18.036]]}, "structure_after_r2SCAN": {"cell_angstrom": [10.5, 10.5, 29.0], "elements": "Si O Si O O O O O O Si O O Si O O O Si O O O Si O O O Si O O O O O Si O Si Si Si Si Si Si O O O O O Si Si O O O Si O O Si O Si Si O O Si O Si O O O O Si O O O O O Si O O O O Hf O O O O Hf O O Hf O Hf Hf O O O O O Hf O Hf O Hf O Hf Hf Hf O Hf O Hf O Hf O Hf O O Hf O O Hf O Hf O O O O O O Hf Hf Hf Hf O O O O Hf O O O O O O O O O Hf O O O Lu O O O O O Lu O O Lu O Lu Lu O Lu Lu O Lu O", "tags": "11010110011110111000000011111010111100011100100100101001100110111001000112222112122212121111211211121212221122211211221112111221122222221111221211111111111111111111", "positions_angstrom": [[0.147, 7.763, 14.541], [6.142, 4.522, 11.4], [9.562, 9.841, 6.46], [2.9, 1.336, 11.555], [8.583, 8.67, 5.852], [4.924, 4.518, 14.096], [2.191, 4.15, 13.835], [3.155, 3.699, 8.015], [9.185, 4.072, 5.755], [4.723, 4.341, 10.627], [0.379, 1.915, 11.824], [2.687, -0.149, 13.809], [7.992, 8.018, 9.639], [2.905, 9.26, 7.748], [2.399, 8.141, 10.103], [7.022, 2.362, 12.913], [2.778, 9.516, 9.376], [1.441, 1.63, 7.451], [7.373, 2.01, 5.935], [2.531, 6.176, 7.465], [7.741, 3.559, 6.386], [5.068, 5.57, 7.745], [2.299, 7.861, 5.524], [6.284, 1.317, 8.206], [1.496, 1.448, 10.756], [1.482, 2.774, 9.756], [7.108, 6.35, 15.608], [7.928, 6.478, 10.332], [5.218, 3.321, 9.427], [8.574, 0.166, 7.477], [3.608, 0.751, 12.882], [7.752, 3.458, 8.042], [5.736, 9.156, 15.635], [6.64, 2.717, 8.962], [8.74, 2.942, 15.559], [7.226, 3.332, 11.718], [7.122, 0.737, 6.95], [2.515, 6.272, 5.848], [0.587, 4.054, 7.471], [7.956, 6.542, 12.998], [5.883, 1.107, 18.021], [3.826, 5.473, 9.888], [2.121, 0.061, 5.547], [1.067, 1.28, 5.882], [8.654, 5.907, 11.651], [4.037, 5.784, 5.371], [10.129, 0.573, 5.548], [7.105, 9.009, 10.529], [3.575, 5.255, 8.299], [0.416, 9.106, 6.972], [9.549, 8.371, 9.694], [7.108, 8.424, 6.551], [10.283, 5.922, 11.652], [5.492, 5.781, 6.184], [1.964, 9.177, 6.422], [4.188, 10.15, 9.762], [1.5, 0.056, 9.88], [1.657, 3.068, 8.187], [7.347, 8.009, 8.11], [3.704, 3.746, 13.38], [6.407, 8.448, 14.284], [6.373, 9.893, 6.392], [0.608, 6.321, 15.089], [3.705, 3.864, 11.769], [7.577, 7.309, 14.374], [0.985, 2.749, 5.173], [1.237, 5.369, 5.299], [7.307, 2.307, 10.395], [6.233, 7.219, 5.918], [6.572, 4.59, 5.858], [0.334, 4.105, 5.87], [8.582, 4.233, 11.818], [7.493, 8.905, 19.437], [2.35, 7.531, 21.736], [0.587, 2.598, 23.551], [4.099, 6.417, 22.023], [5.845, 5.011, 21.537], [0.767, 0.883, 19.679], [3.84, 5.726, 16.272], [7.604, -0.209, 23.488], [5.859, -0.37, 19.451], [4.095, 2.602, 23.549], [0.594, -0.212, 23.494], [4.093, 1.166, 22.024], [6.107, 3.745, 17.856], [0.599, 6.414, 22.029], [9.342, 4.87, 19.458], [7.591, 2.6, 23.547], [7.8, 3.577, 19.639], [6.982, 9.166, 16.703], [2.145, 3.382, 17.56], [4.414, 8.379, 16.234], [9.342, 3.75, 23.124], [9.502, 8.733, 17.78], [5.823, 4.984, 19.426], [2.338, -0.246, 21.539], [9.275, 9.928, 19.476], [4.59, 2.921, 16.128], [7.61, 2.197, 18.26], [2.341, 3.749, 23.124], [2.474, -0.49, 19.396], [5.843, 2.282, 21.729], [0.537, 7.484, 18.317], [4.092, 5.041, 23.49], [0.589, 1.164, 22.022], [4.106, 7.849, 23.551], [5.658, 4.84, 15.985], [0.585, 6.156, 19.947], [5.844, 3.751, 23.118], [7.599, 7.85, 23.549], [5.85, 7.534, 21.728], [3.849, 7.206, 17.778], [0.436, 3.612, 19.397], [9.342, 5.01, 21.544], [2.224, 4.678, 19.392], [3.93, 2.168, 13.729], [9.352, 9.002, 23.12], [9.353, 7.532, 21.736], [4.023, 3.659, 19.409], [9.207, 0.818, 18.026], [7.608, 0.93, 19.928], [0.604, 7.847, 23.556], [9.884, 3.434, 14.566], [4.158, 2.293, 17.915], [0.637, 1.951, 17.907], [7.595, 1.166, 22.018], [5.852, 8.999, 23.119], [5.764, 6.32, 17.871], [4.086, 0.84, 19.937], [5.847, -0.243, 21.537], [7.59, 5.043, 23.496], [7.599, 6.417, 22.024], [4.096, -0.209, 23.493], [2.34, 2.278, 21.739], [9.348, -0.243, 21.533], [2.336, 5.006, 21.541], [0.588, 8.86, 19.783], [9.273, 3.152, 17.161], [3.992, 6.151, 19.772], [4.347, 8.869, 19.123], [0.593, 5.039, 23.501], [2.351, 9.0, 23.125], [2.696, 0.804, 17.783], [9.341, 2.284, 21.731], [5.111, 0.11, 15.416], [2.454, -0.435, 15.826], [8.98, 8.057, 14.871], [2.015, 6.052, 17.883], [7.568, 6.133, 19.848], [9.479, 6.121, 17.903], [0.699, 8.867, 15.606], [5.913, 0.119, 10.658], [8.197, 1.373, 15.513], [0.637, 0.9, 16.236], [9.354, -0.394, 16.067], [5.11, 0.275, 12.572], [1.931, 4.905, 15.856], [0.229, 3.804, 12.689], [7.267, 3.629, 15.459], [5.97, 1.863, 14.64], [0.576, 7.918, 11.004], [0.419, 8.214, 13.058], [7.681, 7.383, 17.772], [2.215, 8.618, 17.826]]}, "run_times": ["melt and quench of 2 cells with the learned potential PET-MAD, 64 runs (164 atoms): 2,737 to 4,659 s each on 4 vCPUs (AMD EPYC, Intel Xeon).", "r²SCAN relaxation, 128 runs (164 atoms): 130 to 1,307 s each on 16 vCPUs (AMD EPYC, Intel Xeon).", "HSE06 single point, 4 runs (164 atoms): 473 to 563 s each on 16 vCPUs (AMD EPYC)."]}